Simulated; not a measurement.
{"formula": "Ca2LaMgN", "space_group": "P4/mmm", "property": "magnetic moments under pressure", "method": {"name": "r²SCAN+rVV10, from cells of slightly less and more volume with the shape and atoms relaxed, at 0 K", "program": "dft", "known_error": "In our tests of r²SCAN on three strongly magnetic metals, the net moment's fall with pressure was within 12% of the measured one in two of them, but three times too small in YFe₂, and in 29 crystals whose d ln m/d ln V was 1 or more, another meta-GGA found no magnetic order in half, and typically differed by a factor of two in the rest."}, "caution": "The crystal's structure or ground state is in some doubt; see the notes after the results.", "structure": {"cell": {"a": 5.096, "c": 5.008}, "sites": [["Ca", "2e", 0, 0.5, 0.5], ["La", "1a", 0, 0, 0], ["Mg", "1c", 0.5, 0.5, 0], ["N", "1b", 0, 0, 0.5]], "relaxed_in": "r²SCAN+rVV10", "starting_structure": "a calculated one from the Alexandria database"}, "values": {"log_moment_slope_with_log_volume": -0.83, "hydrostatic_bulk_modulus_GPa": 46.8}, "ground_state": {"method": "r²SCAN+rVV10", "program": "dft", "energy_above_hull_meV_per_atom": 71, "magnetic_order": "antiferromagnetic"}, "notes_on_the_results": {"notes": ["With 2% less and more volume (steps of 0.02 in ln V), and the shape and atoms relaxed, in the same magnetic order, the pressure changes by +0.98 and −0.89 GPa, which is a bulk modulus of 46.8 GPa. Each 1% of volume changes a by 0.43% and c by 0.15%.", "The integral of the spin density's size, which is 0.22 μB per atom, changes by +1.31% when squeezed and by −2.00% when stretched, so d ln m/d ln V is −0.83.", "The remaining notes are on the crystal's structure and ground state.", "Only some starts reach its moments, and DFT often gives such a metal moments that the real one lacks, so this one's may not be real."]}, "run_times": {"this_property": ["r²SCAN+rVV10 relaxation in a fixed cell, 5 runs (10 atoms, 384 k-points, spin-polarised, 1 step): 11 to 21 s each on 16 vCPUs, summing to 82 s."]}}